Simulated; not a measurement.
{"formula": "ZrCr2", "space_group": "Imma", "property": "relaxed structure and ground state", "method": {"name": "r²SCAN0", "program": "dft", "in_general": "The crystal is relaxed with density functional theory in a plane-wave PAW code, using r²SCAN0, a hybrid of r²SCAN with a quarter of exact exchange, with spin. DFT starts from a learned potential's guess (PET-MAD or PET-OMat) where that lies near the starting structure, and from the starting structure too where the guess goes far. A few collinear magnetic orders are tried wherever a moment survives, and the relaxation keeps the starting symmetry unless such an order lowers it. All this is at 0 K, for perfectly ordered crystals, without zero-point energy, spin–orbit coupling, a Hubbard U or long-range dispersion forces. Here r²SCAN relaxes each crystal first and searches its magnetic orders. r²SCAN0 then relaxes it again on a coarser k-mesh, and its energy is corrected to the usual mesh by the change that r²SCAN shows between the two. In HSE06, where we tested it, that leaves an error of about 2 meV per atom in an insulator, and up to 20 in a metal. Where both functionals give a crystal no moments and a gap of over 0.15 eV, and r²SCAN shows that the coarser mesh displaces its structure, that is corrected in the same way.", "caveats": ["In a magnetic alloy or element, r²SCAN0 has several states of the d orbitals, and one of lower symmetry may lie below this one. In our tests in HSE06 one did in four of eight such metals, by 0.04 to 0.21 eV per atom."]}, "notes": ["In a magnetic alloy or element, r²SCAN0 has several states of the d orbitals, and one of lower symmetry may lie below this one. In our tests in HSE06 one did in four of eight such metals, by 0.04 to 0.21 eV per atom.", "r²SCAN0 began from r²SCAN's result, and ran on a coarser k-mesh. Its energy is corrected to the usual mesh by the change that r²SCAN shows between the two, which in a metal leaves it uncertain by 5 to 20 meV per atom."], "values": {"volume_Å3_per_atom": 18.76, "density_g_per_cm3": 5.76, "formation_energy_eV_per_atom": 0.115, "band_gap_eV": 0.0, "magnetic_order": "ferrimagnetic", "net_spin_moment_μB_per_formula_unit": 0.18, "largest_atomic_spin_moment_μB": 3.69}, "structure": {"cell": {"a": 5.43, "b": 5.631, "c": 7.364}, "sites": [["Zr", "4e", 0, 0.25, 0.6353], ["Cr", "4a", 0, 0, 0], ["Cr", "4c", 0.25, 0.25, 0.25]], "relaxed_in": "r²SCAN0", "starting_structure": "a measured one from the Crystallography Open Database", "before_relaxation": {"space_group": "Fd-3m", "origin_choice": 2, "cell": {"a": 7.215}, "sites": [["Zr", "8a", 0.125, 0.125, 0.125], ["Cr", "16d", 0.5, 0.5, 0.5]]}}, "measured": ["Measured at an unlisted temperature, in space group Fd-3m: a = 7.215 Å (Doklady Akademii Nauk SSSR 161, 1378, 1965; COD 1524738). The relaxed volume is 19.9% larger. The relaxed crystal is less symmetric than the measured one: its cell's shape differs by strains of up to 4.0%, and its atoms are displaced by up to 0.07 Å."], "notes_on_the_results": {"notes": ["Relaxed ZrCr₂: space group Imma, 6 atoms in the primitive cell, 18.76 Å³ per atom, 5.76 g/cm³", "The crystal began in space group Fd-3m with 6 atoms in the primitive cell, and lost some of that symmetry.", "Neighbours: Zr has 12 Cr at 3.03 to 3.24 Å and 4 Zr (2 at 3.20 and 2 at 3.45 Å). Cr1 has 6 Cr (4 at 2.69 and 2 at 2.82 Å) and 6 Zr (2 at 3.03 and 4 at 3.22 Å) [icosahedron]. Cr2 has 6 Cr (4 at 2.69 and 2 at 2.72 Å) and 6 Zr (2 at 3.15 and 4 at 3.24 Å) [icosahedron].", "Formation energy: 0.115 eV per atom, from ω-Zr (space group P6/mmm; r²SCAN0 puts this form 18 meV per atom lower than hcp Zr) and antiferromagnetic bcc Cr (space group Im-3m).", "Magnetism: ferrimagnetic, with a net moment of 0.18 μB per formula unit (μ₀M = 0.038 T). Spins are opposed in all of the Cr1–Cr2 pairs at 2.69 Å and in none of the Cr2–Cr2 pairs at 2.72 Å. The moments within atomic spheres, whose radii are about 0.4 of each atom's shortest bond and so grow with it, are Zr 0.19, Cr1 −3.69, Cr2 3.66 μB. This order is the lowest that a search in r²SCAN found from 17 collinear starts. In r²SCAN itself, the best order with opposed spins lies 90 meV per Cr below parallel spins.", "r²SCAN had relaxed the crystal to 16.70 Å³ per atom.", "Band gap (r²SCAN0): none, so it is a metal."]}, "run_times": {"this_calculation": ["r²SCAN single point, 20 runs: from 5 s (6 atoms, 432 k-points, light settings) to 96 s (12 atoms, 256 k-points, spin-polarised, light settings) on 4 vCPUs (Intel Xeon), summing to 8.3 min.", "r²SCAN single point, 3 runs (spin-polarised): from 13 s (6 atoms, 10×10×10 k-mesh) to 21 s (12 atoms, 490 k-points) on 16 vCPUs, summing to 53 s.", "r²SCAN relaxation (6 atoms, 432 k-points, 5 steps): 7 s on 4 vCPUs (Intel Xeon).", "r²SCAN relaxation, 4 runs (spin-polarised): from 9 s (6 atoms, 7×7×7 k-mesh, 7 steps) to 84 s (12 atoms, 216 k-points, 9 steps) on 16 vCPUs, summing to 2.0 min.", "r²SCAN single point, 8 runs (spin-polarised, light settings): from 11 s (6 atoms, 7×7×7 k-mesh) to 7.4 min (12 atoms, 256 k-points) on 4 vCPUs (Intel Xeon), summing to 12 min.", "r²SCAN0 single point, 2 runs (6 atoms, 5×5×5 k-mesh, spin-polarised): 1.9 to 2.9 min each on 16 vCPUs.", "r²SCAN0 relaxation (6 atoms, 5×5×5 k-mesh, spin-polarised, 7 steps): 12 min on 16 vCPUs (AMD EPYC).", "Together these used 6.5 vCPU-hours."]}}